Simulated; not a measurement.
{"formula": "AgScTe2", "space_group": "P-3m1", "property": "electronic permittivity and Born charges", "method": {"name": "HSE06 perturbation theory, with the ions held, on the structure from r²SCAN+rVV10", "program": "dft", "known_error": "In our tests of HSE06 on 19 crystals without moments, the electronic permittivity was typically 2% from the measured one, and at worst 35% too low."}, "notes": ["The indices and the reflectance, at normal incidence, hold well below the gap and above the vibrations, and the polarisability is by Clausius and Mossotti's relation. A single permittivity is a mean over directions, and the single index and the reflectance follow from the mean electronic permittivity. The principal indices are listed lowest first, and the birefringence is their spread.", "Tensors have x along a and y in the plane of a and b, and a Born tensor is that of the atom at its site's listed position, with a row for each direction of the field.", "The structure's stability wasn't tested in HSE06.", "The remaining notes are on the crystal's structure and ground state.", "r²SCAN+rVV10 puts Cu's and Ag's filled d levels too high, so such a compound's gap is typically 0.6 to 1.1 eV too narrow, and can close.", "With spin–orbit coupling a gap in r²SCAN+rVV10 is usually too narrow, so it needn't be nearer the real one than the gap without."], "caution": "Some of these results are doubtful; see the notes after them.", "structure": {"cell": {"a": 4.185, "c": 6.857}, "sites": [["Ag", "1a", 0, 0, 0], ["Sc", "1b", 0, 0, 0.5], ["Te", "2d", "1/3", "2/3", 0.2563]], "relaxed_in": "r²SCAN+rVV10", "starting_structure": "a calculated one from the Alexandria database"}, "values": {"electronic_permittivity": 11.9, "refractive_index": 3.45, "principal_refractive_indices": [3.366, 3.484, 3.484], "birefringence": 0.117, "reflectance_below_the_gap": 0.303, "electronic_polarisability_Å3_per_formula_unit": 19.5, "electronic_permittivity_tensor": [[12.1, 0, 0], [0, 12.1, 0], [0, 0, 11.3]], "born_charges_e": [{"site": "Ag", "mean": 1.78, "tensor": [[1.74, 0, 0], [0, 1.74, 0], [0, 0, 1.84]]}, {"site": "Sc", "mean": 3.75, "tensor": [[4.29, 0, 0], [0, 4.29, 0], [0, 0, 2.67]]}, {"site": "Te", "mean": -2.76, "tensor": [[-3.01, 0, 0], [0, -3.01, 0], [0, 0, -2.26]]}]}, "ground_state": {"method": "r²SCAN+rVV10", "program": "dft", "energy_above_hull_meV_per_atom": 4, "magnetic_order": "none"}, "notes_on_the_results": {"notes": ["Where the gap without exact exchange is narrow or closed, as it is here, HSE06's electronic permittivity can be far off.", "Spin–orbit coupling more than halves the gap in r²SCAN+rVV10, so these values, which leave it out, may be far off."]}, "run_times": {"this_property": ["HSE06 single point (4 atoms, 108 k-points): 12 s on 16 vCPUs (AMD EPYC).", "HSE06 DFPT permittivity and Born charges with their ground state (4 atoms, 108 k-points, 160-point k-mesh for the field's response in a reduced basis, 2,688-point k-mesh for the sum of the electric susceptibility, 18-point k-mesh for the exact exchange in that response): 5.9 min on 32 vCPUs (AMD EPYC).", "Together these used 3.2 vCPU-hours."]}}